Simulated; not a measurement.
{"formula": "TlCeAlSe4", "space_group": "P2_1/m", "property": "electric field gradients and quadrupole couplings", "method": {"name": "r²SCAN+rVV10", "program": "dft", "known_error": "In our tests on 74 crystals, 83 quadrupole couplings of various elements lay typically 10% from the measured ones, and within 25% four times in five, though small ones can be far off."}, "notes": ["The gradients are for atoms at rest. Vzz is the tensor's principal value of largest size. A coupling is the size of eQVzz/h, for the isotope's tabulated quadrupole moment Q (Stone, IAEA, INDC(NDS)-0833, 2021). A site's number counts its element's sites in the structure's order.", "Spin–orbit coupling is left out, which can move the gradients at and beside Tl and Ce. In our tests it moved some heavy elements' by next to nothing, and Bi's in Bi₂Se₃ by over half.", "We haven't compared a gradient at Tl with measurement, so the known error doesn't cover it.", "The remaining notes are on the crystal's structure and ground state.", "r²SCAN leaves the 4f electron of trivalent Ce at the Fermi level, which can make an insulator a metal. A partly filled 4f shell has several states in r²SCAN, and a calculation can end in one that is up to 0.1 eV per atom above the lowest.", "The ground state's two gaps alone don't show whether spin–orbit coupling has inverted the bands."], "caution": "Some of these results are doubtful; see the notes after them.", "structure": {"cell": {"a": 6.76, "b": 6.745, "c": 8.899, "beta": 108.73}, "sites": [["Tl", "2e", 0.2507, 0.25, 0.4421], ["Ce", "2e", 0.2648, 0.25, 0.9428], ["Al", "2e", 0.7241, 0.25, 0.819], ["Se", "2e", 0.925, 0.25, 0.6481], ["Se", "2e", 0.9415, 0.25, 0.0877], ["Se", "4f", 0.4799, 0.5128, 0.7823]], "relaxed_in": "r²SCAN+rVV10", "starting_structure": "a calculated one from the Alexandria database"}, "values": {"sites": {"Tl": {"Vzz_1e21_V_per_m2": 5.29, "asymmetry": 0.98}, "Ce": {"Vzz_1e21_V_per_m2": null}, "Al": {"Vzz_1e21_V_per_m2": -1.14, "asymmetry": 0.45, "Vzz_axis": "at 21° to its shortest bond (to Se)", "isotope": "27Al", "quadrupole_coupling_size_MHz": 4.04, "highest_NQR_line_MHz": 1.17}, "Se1": {"Vzz_1e21_V_per_m2": 12.0, "asymmetry": 0.18}, "Se2": {"Vzz_1e21_V_per_m2": -8.55, "asymmetry": 0.99}, "Se3": {"Vzz_1e21_V_per_m2": 5.0, "asymmetry": 0.46}}}, "ground_state": {"method": "r²SCAN+rVV10", "program": "dft", "energy_above_hull_meV_per_atom": 87, "magnetic_order": "none"}, "notes_on_the_results": {"notes": ["In 10²¹ V/m², Vzz comes out as +13.0 (asymmetry 0.82) at Ce. That isn't given as a value, since the f shell may be partly filled, and this calculation can't be relied on for which of its orbitals are filled.", "By Löwdin's projections, Al's p orbital along the axis of Vzz holds 0.62 electrons, and the two across it 0.58 each on average. These counts move charge from anions to cations, so they compare only between sites with like neighbours, and to about 0.03 electron. In our tests an imbalance of under 0.2 electron followed the gradient poorly.", "Where the asymmetry is near 1, Vzz's sign and axis say little.", "The remaining notes are on the crystal's structure and ground state.", "In r²SCAN+rVV10, a gap as narrow as this crystal's is often half the real one, or less.", "Its Ce comes out tetravalent, with no moment, which is doubtful in a compound without N, O, F or Cl: in our tests Ce was trivalent in all 30 such compounds that had a gap and a measured structure, though most of their formulas ask for that. So the real crystal, if it exists, may have moments on Ce, and then a narrower gap or none, whatever the method's usual error."]}, "run_times": {"this_property": ["r²SCAN+rVV10 single point with electric field gradients (14 atoms, 96 k-points): 28 s on 16 vCPUs (Intel Xeon).", "r²SCAN+rVV10 single point (14 atoms, 96 k-points): 40 s on 16 vCPUs (Intel Xeon).", "Together these used 18 vCPU-minutes."]}}